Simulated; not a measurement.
{"step": "CH3C(CH2)N* → CH3C(CH)N* + H*", "face": "Mo(321)", "about": "Part of a network of reactions for the thermal atomic layer deposition of Mo on itself. The slab was cut from the crystal at rev-vdW-DF2's lattice (a = 3.149 Å), and is 8.2 Å thick, with its lowest 45% of atoms held. It has narrow (110) terraces, between close-packed steps. In rev-vdW-DF2's tests of this slab with Cl, CO and an adatom, a finer k-mesh than the energies' moved an energy of adsorption by up to 0.02 eV (0.9%), a wider cell (where the site was the same) by 0.010 eV (0.5%), and more held layers by 0.007 eV (0.4%), where the percentages are of those energies' mean size.", "method": "Plane-wave PAW DFT in our DFT code. rev-vdW-DF2 made the structures and vibrations, from starts that learned potentials proposed, and r²SCAN+rVV10, optB88-vdW and RPBE are single points on those structures. optB88-vdW is close kin to rev-vdW-DF2, so their agreement shows little, and RPBE has no dispersion, so it binds large fragments too weakly. A star marks what is adsorbed. Each fragment is alone in its cell on a clean face, where a film that grows is crowded and rough. Energies are electronic, with no zero-point energy unless they say so. The slab is Mo66, with its lowest 30 atoms held, in a cell of 1.11 nm² by 25 Å, with a dipole correction. Its k-mesh is 2×2 shifted for structures and 3×3 for energies, which are extrapolated from a Gaussian smearing of 0.2 eV. Each energy had a search for lower electronic states. rev-vdW-DF2's also tested for a magnet, and the other methods have spin only where it found one. Wavenumbers are with the slab held still, so by the reduced mass the stretch of a bond to one of its atoms is too low, by up to about half where that atom is much the lighter. Reactants and products are each at their lowest found, and apart, from runs that aren't among those timed here. Atoms count as bonded within 1.22 times the sum of their covalent radii plus 0.1 Å, and hollows of different stacking aren't told apart.", "search": "The learned potential PET-MAD began 18 scans and 40 guesses with the bonds half made, and refined the lowest, which it also tried at 24 other places. Another learned potential climbed from 32 copies of the lowest tops. DFT tried 4 of the lowest paths, and a lower one may exist. Moves between sites and conformers are taken to be faster than the step. One calculator jumped between all these structures, which is the likely cause of any warning on its trajectory's energy.", "known_errors": ["Against 15 barriers of small molecules on Ru, Rh, Ir and NiAl, derived from measurements (three are those of functionals that match molecular beams, one of them RPBE), the mean absolute error was 0.41 eV (46% of the mean size) in rev-vdW-DF2, 0.50 (55%) in r²SCAN+rVV10, 0.35 (39%) in optB88-vdW and 0.16 (18%) in RPBE. On average rev-vdW-DF2 put the 7 from the gas 0.56 eV (77%) too low, the 5 splittings on the surface 0.29 eV (31%) too low and the 3 recombinations 0.28 eV (22%) too high. In rev-vdW-DF2, 29 differences between them of over 0.2 eV (0.87 on average) were 58% off, and 86% had the right sign. So rev-vdW-DF2 missed our pass mark (0.2 eV and 25%, with differences under 50% off and 85% right in sign). RPBE met it. Trends between faces are barely tested. No measured case had a halogen, a precursor or a large ligand, or was on Mo or a silicide.", "A random 162 steps were searched again on PET-MAD alone, about three times as hard and from another seed. In rev-vdW-DF2 its top was over 0.1 eV lower (about 14% of a typical barrier) in 24, and that much higher in 11. Only 10 of the lower ones were converged saddles that lead to the products, and those were at most 0.5 eV lower.", "As a test of the program alone, VASP made r²SCAN+rVV10 single points on the same structures for 1099 steps of smaller fragments without spin. Its barriers differed from our DFT code's by a mean 0.004 eV (0.6% of their mean size), and by at most 0.03."], "outcome": "The top is a saddle that was converged on DFT's forces, with a negative curvature along its mode. DFT relaxations from its two sides gave the structures before and after it. Those could stop at 0.05 eV/Å, so either may be a shelf and no true minimum.", "top_above_the_reactants_eV": {"rev-vdW-DF2": 0.48, "r²SCAN+rVV10": 0.52, "optB88-vdW": 0.5, "RPBE": 0.46, "range": "0.06 eV, 12% of their mean size (0.04 eV without RPBE)"}, "reaction_energy_eV": {"rev-vdW-DF2": -0.55, "r²SCAN+rVV10": -0.62, "optB88-vdW": -0.61, "RPBE": -0.68, "range": "0.13 eV, 21% of their mean size (0.07 eV without RPBE)", "signs": "agree"}, "rates": {"about": "By transition-state theory, at kT/h over the highest in free energy of the top and the two sides, with no tunnelling, diffusion or count of equivalent paths. Where two fragments meet, a constant is per site, and is to be multiplied by both coverages. The adsorbate's atoms vibrate harmonically on a rigid slab, with imaginary modes and those under 50 cm⁻¹ raised to that, which understates the entropy of what is loosely bound.", "°C": [200, 300, 400], "forward": {"rev-vdW-DF2_zero_point_change_to_the_top_eV": -0.14, "rev-vdW-DF2_prefactor_over_the_top_at_300_°C_per_s": "1.9e+13", "log10_rate_constant_per_s": {"rev-vdW-DF2": [9.5, 10.2, 10.8], "r²SCAN+rVV10": [9.1, 9.9, 10.5], "optB88-vdW": [9.3, 10.1, 10.6], "RPBE": [9.7, 10.4, 10.9], "range": [0.6, 0.5, 0.4], "range_without_RPBE": [0.4, 0.3, 0.3]}}, "backward": {"rev-vdW-DF2_zero_point_change_to_the_top_eV": -0.04, "rev-vdW-DF2_prefactor_over_the_top_at_300_°C_per_s": "5.3e+12", "log10_rate_constant_per_s": {"rev-vdW-DF2": [2.2, 4.1, 5.4], "r²SCAN+rVV10": [1.0, 3.1, 4.6], "optB88-vdW": [1.4, 3.4, 4.8], "RPBE": [1.0, 3.1, 4.5], "range": [1.2, 1.0, 0.9], "range_without_RPBE": [1.2, 1.0, 0.8]}}}, "in_rev-vdW-DF2": {"apart": {"CH3C(CH2)N*": "C to 2 Mo (×2); H to 1 Mo; N to 3 Mo", "CH3C(CH)N*": "C to 2 Mo; N to 3 Mo", "H*": "H to 2 Mo"}, "along_the_path": {"before": {"eV_against_the_top_on_the_structures_mesh": -0.48, "parting_C1–H2_Å": 1.14, "bonded": "C to 2 Mo (×2); H to 1 Mo; N to 3 Mo"}, "top": {"eV_against_the_top_on_the_structures_mesh": 0.0, "parting_C1–H2_Å": 1.57, "bonded": "C to 2 Mo; H to 1 Mo; N to 3 Mo"}, "after": {"eV_against_the_top_on_the_structures_mesh": -0.84, "parting_C1–H2_Å": 2.88, "bonded": "C to 2 Mo; H to 3 Mo; N to 3 Mo"}}, "at_the_top": {"bonds_to_the_slab_Å": {"C1–Mo(s)": [2.18, 2.36], "H2–Mo(s)": [1.81], "N9–Mo(s)": [2.07, 2.14, 2.14]}, "own_bonds_Å": {"C1–H3": 1.1, "C1–C4": 1.41, "C4–C5": 1.5, "C5–H6": 1.1, "C5–H7": 1.1, "C5–H8": 1.1, "C4–N9": 1.39}, "bader_charge_e": -1.4, "bader_charges_e": {"C1": -0.45, "H2": -0.12, "H3": 0.03, "C4": 0.36, "C5": 0.02, "H6": 0.02, "H7": 0.02, "H8": 0.01, "N9": -1.28}, "work_function_eV": {"clean": 4.45, "with_it": 4.11}, "d_band_centre_of_the_bonded_atoms_when_clean_eV": -0.19, "largest_move_of_a_slab_atom_Å": 0.13, "wavenumbers_cm-1": "1052i 81 146 178 220 242 311 343 470 510 548 614 805 896 976 993 1053 1230 1324 1339 1407 1428 1594 2911 2949 2962 3026", "structure_Å": "C1 0.00 0.00 1.52; H2 1.33 -0.63 0.96; H3 -0.27 -0.32 2.54; C4 0.35 1.36 1.40; C5 0.10 2.37 2.49; H6 1.07 2.73 2.88; H7 -0.44 3.24 2.10; H8 -0.48 1.93 3.32; N9 1.05 1.81 0.30; Mo(s) -1.85 0.32 0.10; Mo(s) 0.10 -1.59 0.02; Mo(s) 0.07 1.11 -1.47; Mo(s) 2.97 1.62 -0.65; Mo(s) 1.06 3.63 -0.70"}}, "run_times": ["a search for a fragment's poses with the learned potential PET-MAD (75 atoms): 267 s on 16 vCPUs (AMD EPYC).", "a search for a step's saddles with the learned potential PET-MAD (75 atoms): 325 s on 16 vCPUs (AMD EPYC).", "rev-vdW-DF2 search for a saddle and its ends in our DFT code, with the learned potential PET-MAD choosing the steps, 2 runs (75 atoms): 465 to 633 s each on 16 vCPUs (AMD EPYC).", "rev-vdW-DF2 relaxation of a slab in our DFT code (66 atoms): 29 s on 16 vCPUs (AMD EPYC).", "rev-vdW-DF2 single point on a slab in our DFT code, with a search for lower electronic states, 3 runs (66 to 75 atoms): 16 to 473 s each on 16 vCPUs (AMD EPYC, Intel Xeon).", "r²SCAN+rVV10 single point on a slab in our DFT code, with a search for lower electronic states, 2 runs (66 to 75 atoms): 117 to 188 s each on 16 vCPUs (AMD EPYC).", "optB88-vdW single point on a slab in our DFT code, with a search for lower electronic states, 2 runs (66 to 75 atoms): 36 to 116 s each on 16 vCPUs (AMD EPYC).", "RPBE single point on a slab in our DFT code, with a search for lower electronic states, 2 runs (66 to 75 atoms): 34 to 51 s each on 16 vCPUs (AMD EPYC).", "searches for saddles and their ends with a learned potential, and not DFT (75 atoms): 23 s on one shared H100.", "rev-vdW-DF2 force constants of an adsorbate by finite differences in our DFT code, 2 runs (75 atoms): 586 to 850 s each on 16 vCPUs (Intel Xeon)."]}